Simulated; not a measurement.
{"formula": "K4Ta2O7", "space_group": "C2/m", "property": "spin–orbit splittings at the band edges", "method": {"name": "r²SCAN with spin–orbit coupling", "program": "dft", "known_error": "In our tests on 11 semiconductors with no atom heavier than tellurium, r²SCAN's split-off energies were typically 5% under the measured ones (in Carrier and Wei, arXiv:cond-mat/0403409), while its gaps are usually too narrow, and its spin splittings have had only one test against measurement (Sakano et al., arXiv:1205.3005)."}, "notes": ["The bands, and so the gap, were made self-consistent with spin–orbit coupling, with no atom moved.", "The crystal has an inversion, which with time reversal keeps every level twofold, so no band's spins are split.", "The remaining notes are on the crystal's structure and ground state.", "In a wide-gap oxide of Ti, V, Nb, Ta, Mo or W, the gap in r²SCAN is typically 0 to 15% below the measured edge of absorption, by our tests."], "structure": {"cell": {"a": 10.88, "b": 6.416, "c": 7.389, "beta": 99.59}, "sites": [["K", "2a", 0, 0, 0], ["K", "2c", 0, 0, 0.5], ["K", "4i", 0.3135, 0, 0.3152], ["Ta", "4i", 0.3588, 0, 0.8013], ["O", "2b", 0, 0.5, 0], ["O", "4i", 0.2059, 0, 0.8729], ["O", "8j", 0.1251, 0.2697, 0.3373]], "relaxed_in": "r²SCAN", "starting_structure": "a guess, made by putting other elements into another crystal's structure, and relaxing or resizing it with learned potentials"}, "values": {"r²SCAN_gap_without_the_coupling_eV": 4.41, "r²SCAN_gap_with_the_coupling_eV": 4.41, "valence_top_at": "Γ", "conduction_bottom_at": "Γ", "valence_spin_splitting_meV": 0, "valence_spin_splitting_coefficient_α_eV_Å": 0, "conduction_spin_splitting_meV": 0, "conduction_spin_splitting_coefficient_α_eV_Å": 0}, "ground_state": {"method": "r²SCAN", "program": "dft", "energy_above_hull_meV_per_atom": 90, "magnetic_order": "none"}, "notes_on_the_results": {"notes": ["Without the coupling, neither edge is a threefold level that lies clear of the other bands, so no split-off energy is given."]}, "run_times": {"this_property": ["r²SCAN+SOC single point with band energies (13 atoms, 36 k-points, with a search for the band edges over many further k-points): 17 s on 16 vCPUs (Intel Xeon)."]}}